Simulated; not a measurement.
{"formula": "MgMnGa2O6", "space_group": "R3", "property": "surface energy and band edges", "of": {"face": "(0 0 0 1)", "terminations": ["Mg, with 3 O at 0.86 Å beneath it as cut", "Ga, with 3 O at 0.80 Å and Mn at 1.74 Å beneath it as cut"]}, "method": {"name": "r²SCAN+U (U = 1.7 eV on Mn) on a slab", "program": "dft"}, "notes": ["The cut breaks 14.0 Ga–O (2.10 Å) and 14.0 Mg–O (2.15 Å) bonds per nm², for the two new faces together.", "The slab's two sides differ, so its energy and stress are their means, and any pair of numbers is in the order of the terminations.", "With a U, the d or f electrons at a face may have several states, and no other was sought.", "The slab is bare and stoichiometric. A learned potential (PET-OMat) chose its cut.", "The remaining notes are on the crystal's structure and ground state.", "In our tests on oxides, the gap in r²SCAN with a U missed measured ones by 0.5 eV on average, and was about as often too wide as too narrow.", "r²SCAN+U can choose the wrong magnetic order, or give one to a crystal that really has none."], "caution": "Some of these results are doubtful; see the notes after them.", "structure": {"cell": {"a": 4.978, "c": 13.484}, "sites": [["Mg", "3a", 0, 0, 0], ["Mn", "3a", 0, 0, 0.4882], ["Ga", "3a", 0, 0, 0.2841], ["Ga", "3a", 0, 0, 0.7919], ["O", "9b", 0.0125, 0.7137, 0.3967], ["O", "9b", 0.0241, 0.3459, 0.5581]], "relaxed_in": "r²SCAN+U (U = 1.7 eV on Mn)", "starting_structure": "a calculated one from the Alexandria database", "slab": {"atoms": 100, "thickness_A": 22.5, "surface_cell": {"a": 4.98, "b": 8.62, "gamma": 90.0}}}, "values": {"mean_surface_energy_J_per_m2": null, "ionisation_energy_eV": null, "electron_affinity_eV": null}, "ground_state": {"method": "r²SCAN+U", "program": "dft", "energy_above_hull_meV_per_atom": 26, "magnetic_order": "antiferromagnetic"}, "notes_on_the_results": {"notes": ["As cut, the slab has an electric field inside, from a polar cut or from charge that passes between its sides, and it wasn't relaxed. Another termination of this face needn't have one. Such a field tilts a slab's levels, and makes its energy depend on its thickness. So its figures are unreliable, and none is given as a value."], "on_the_method": {"known_error": "None applies, since it gives no value."}}, "run_times": {"this_property": ["The learned potential PET-OMat, first guess at the structure, which DFT may not use (20 atoms): 10 s on 4 vCPUs (AMD EPYC).", "The learned potential PET-OMat, screening and relaxations of candidate slabs, 8 runs: from 14 s (at most 96 atoms) to 4.4 min (at most 200 atoms, 6 faces) on 16 vCPUs, summing to 16 min.", "r²SCAN+U single point, 31 runs (spin-polarised): from 11 s (20 atoms, 90 k-points) to 43 min (100 atoms, 77 k-points, cell with vacuum) on 16 vCPUs, summing to 2.9 h.", "r²SCAN+U relaxation in a fixed cell, 6 runs (spin-polarised, cell with vacuum): from 64 s (60 atoms, 8 k-points, 6 steps) to 15 min (160 atoms, 9 k-points, 7 steps) on 16 vCPUs, summing to 24 min.", "r²SCAN+U single point with band energies, 4 runs (spin-polarised): from 18 s (20 atoms, 48 k-points, bands at 1 k-point) to 12 min (100 atoms, 24 k-points, bands at 29 k-points, cell with vacuum) on 16 vCPUs (Intel Xeon), summing to 30 min.", "HSE06 single point with band energies (20 atoms, 48 k-points, bands at 7 k-points, spin-polarised): 1.9 min on 16 vCPUs (Intel Xeon).", "HSE06 single point, 3 runs (spin-polarised, cell with vacuum): from 4.5 min (60 atoms, 6 k-points) to 11 min (100 atoms, 4 k-points) on 16 vCPUs, summing to 20 min.", "Together these used 71 vCPU-hours.", "These runs were for 6 cuts of its faces together."]}}